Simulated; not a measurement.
{"formula": "CoTi2O2(PO4)2", "space_group": "P2_1/c", "property": "refractive index and optical absorption", "method": {"name": "r²SCAN+U by independent particles, moved to HSE06's gap, without excitons, local fields, phonons or spin–orbit coupling", "program": "dft", "known_error": "We have no test on magnets, and in our tests on 54 other crystals with direct gaps over 1.2 eV, it missed the refractive index measured below the gap by 3% on average."}, "notes": ["In a magnet one shift for all transitions is crude, and those within an ion's own shell, which colour many such crystals, are missing.", "The onsets share the error of HSE06's gap. In our tests on 44 magnetic insulators of 3d metals, HSE06 missed the measured gap, mostly an edge of absorption, by 0.7 eV on average, and was usually too wide.", "The remaining notes are on the crystal's structure and ground state.", "In our tests on oxides, the gap in r²SCAN with a U missed measured ones by 0.5 eV on average, and was about as often too wide as too narrow.", "r²SCAN+U can choose the wrong magnetic order, or give one to a crystal that really has none."], "caution": "The crystal's structure or ground state is in some doubt; see the notes after the results.", "values": {"refractive_index_at_long_wavelengths": 1.93, "electronic_permittivity": 3.71, "refractive_index_at_589_nm": 1.98, "refractive_index_at_589_nm_by_polarisation": {"at 43° from a": 1.89, "along b": 1.92, "at 13° from c": 2.12}, "birefringence_at_long_wavelengths": 0.196, "birefringence_at_589_nm": 0.226, "abbe_number": 24, "onset_of_direct_absorption_at_1_per_μm_eV": 4.23, "onset_above_band_gap_eV": 0.2, "onset_of_direct_absorption_at_10_per_μm_eV": 4.58, "direct_absorption_at_589_nm_per_μm": 0, "efficiency_of_an_ideal_solar_cell_0.5_μm_thick_by_direct_absorption_percent": 0.0}, "structure": {"cell": {"a": 7.364, "b": 7.393, "c": 7.298, "beta": 119.11}, "sites": [["Co", "2a", 0, 0, 0], ["Ti", "4e", 0.267, 0.2231, 0.791], ["P", "4e", 0.2463, 0.6239, 0.9963], ["O", "4e", 0.0574, 0.7495, 0.4081], ["O", "4e", 0.2235, 0.0027, 0.3182], ["O", "4e", 0.2327, 0.1629, 1.0039], ["O", "4e", 0.2576, 0.5111, 0.1775], ["O", "4e", 0.4411, 0.7401, 0.0746]], "relaxed_in": "r²SCAN+U (U = 2.3 eV on Co and 1.4 eV on Ti)", "starting_structure": "a calculated one from the Materials Project"}, "ground_state": {"method": "r²SCAN+U", "program": "dft", "energy_above_hull_meV_per_atom": 0, "magnetic_order": "ferromagnetic", "kind_of_order_is_decided_in_this_method": false}, "notes_on_the_results": {"notes": ["Every transition is moved up by 0.90 eV, which makes the least direct gap 4.05 eV, as in HSE06. That is also its band gap, to within 0.02 eV.", "The transition across r²SCAN+U's least direct gap, at Γ, is forbidden or nearly so: its Kane energy 2|p|²/m is under 0.01 eV. The first transition at that point whose mean Kane energy is 1 eV or more lies 1.42 eV higher.", "Some polarisation reaches 1 per μm at 4.14 eV, and at 4.30 eV all of them do, a spread of 0.16 eV. The first polarisation lies nearly perpendicular to the ab plane and the last nearly perpendicular to the bc plane, 49° apart.", "Up to 11 eV, the mean ε₂, smoothed, has a peak of 4.6 at 5.9 eV.", "The remaining notes are on the crystal's structure and ground state.", "The magnetic order is undecided, since the lowest states are too close to rank with confidence."]}, "run_times": {"this_property": ["HSE06 single point with band energies (30 atoms, 20 k-points, bands at 1 k-point, spin-polarised): 97 s on 16 vCPUs (AMD EPYC).", "r²SCAN+U single point with independent-particle optics, 2 runs (30 atoms, 5×5×5 k-mesh, spin-polarised): 2.6 min (1 k-point for the optics, 75 empty bands) and 20 min (110 empty bands) on 16 vCPUs (AMD EPYC).", "Together these used 6.6 vCPU-hours."]}}